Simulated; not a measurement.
{"property": "capture of carriers at a defect's level", "host": "monoclinic HfO₂", "formula": "HfO2", "space_group": "P2_1/c", "defect": "Al on a site of Hf next to N on a site of O", "symbol": "Al_Hf–N_O", "level": "(+2/+1)", "lies_on": "site 2 of O's 2 kinds (3 Hf at a mean 2.08 Å in the crystal)", "method": "Every value is calculated by DFT, and not measured, in our plane-wave PAW DFT code. Each is under its method's name: the screened hybrid HSE06; DD-r²SCAN, which is r²SCAN with a share of 1/ε∞ = 0.22 of unscreened exact exchange; the middle-range hybrid HISS; or plain r²SCAN, whose gap is too narrow. The cell has 144 sites, on r²SCAN's lattice, with one mean-value k-point and smooth cutoffs centred on 510 eV (HSE06 and HISS) and 540 eV (DD-r²SCAN and r²SCAN). Each charge's start came from a search of many sites, shapes and spins in r²SCAN and HSE06, on an earlier build. HSE06 relaxed those starts. To find two states that a downhill path joins, one charge's structure is then given the other charge and relaxed. Each method relaxed both states at those spins, and followed each along the line through the minima, with closed shells kept unpolarised. Lower electronic states were searched for at both minima's structures, and not at the other points. The points take a looser SCF tolerance than the default, which moved a test's energy by under 0.2 meV. Where the carrier leaves its orbital on the defect, the difference of the two curves is extended as a straight line. Levels have Kumagai and Oba's correction (Phys. Rev. B 89, 195205), and count from that method's own band edges. The ions beyond the cell are added, as a second vibration that a point charge displaces, to the relaxation energies, Huang–Rhys factors, light, barriers and cross-sections. Cross-sections follow Alkauskas, Yan and Van de Walle (Phys. Rev. B 90, 075202), on each method's anharmonic curves. All take HSE06's electron–phonon coupling with the bands within 26 meV of the edge, uncorrected for the cell's charge, and a point charge's Sommerfeld factor at HSE06's harmonic mean mass. That analysis is by our own code. There is no spin–orbit coupling, dispersion term, vibrational entropy or narrowing of the gap by vibrations.", "lab_check": {"result": "This kind missed most of the marks that were set before it was compared with measurements. Only its levels passed. The figures are HSE06's, mostly for Si, Ge and GaN, and no gate oxide or silicon nitride was checked.", "levels": "Passed in HSE06 and DD-r²SCAN, and missed in the other two. 55 of 57 were found, and missed by 0.13 eV on average (10% of the gap), and by up to 0.67. DD-r²SCAN's missed by 0.13, HISS's by 0.18 and r²SCAN's by 0.28. Differences within a host missed by 0.14 eV, which is 90% of their mean size, though those over 0.2 eV had the right sign in 93% of pairs. The only three in oxides (Ga₂O₃ and ZnO) were all about 0.4 eV too shallow (34 to 71% of their depth). HSE06's gaps of GaN and AlN are 8% too narrow, and the other hybrids' 5 to 16% too wide. Oxides' gaps may be further off.", "relaxation_energies": "Missed. 20 were too large by 0.17 eV on average (53% of the measured mean), as an offset and not a factor, and the other hybrids' were larger still. In GaN about 0.07 eV of that comes from how the measured ones are defined. Changes within a host were good to 28%, and those over 0.1 eV had the right sign in 96% of pairs. Ten phonon energies were 37% too low, largely as they leave out the ions beyond the cell.", "light": "Missed. All 16 energies were too low, by 0.45 eV on average (17%; DD-r²SCAN's missed by 12% and HISS's by 11%) and by up to 1.3 in ZnO, though changes over 0.2 eV within a host all had the right sign. Ten widths in GaN were within 11% on average, but their order was unreliable.", "cross_sections": "Missed badly. 30 of 44 got a value. The 16 that release under three times their relaxation energy were off by a median factor of 10, and by up to 10⁵. The other 14 were off by a median factor of about 6,000, and by up to 10¹⁰ or more, nearly all too low, as were all 7 at attractive centres.", "barriers": "Missed. The cross-sections' own had a value for only 11, which missed by 0.02 eV on average, or as much as their size. Of the 16 classical barriers on the curves, 8 were under 0.1 eV, and the rest were 0.12 to 2.3 eV. So a high barrier or a small cross-section here doesn't show that the real capture is slow."}, "known_error": "A random sample, of 69 levels of 25 defects, was repeated in HSE06 in a cell about twice as large, at one k-point. In gaps over 2 eV the levels moved by 0.3% of the gap on average, the relaxation energies by 1.5% of their mean and the barriers by 5% of theirs. In narrower gaps those were 1.3%, 7% and 27%, the last mostly in a few cases. Cross-sections typically moved under twofold, but at worst by over 10⁵ (in Ge). By the later, fuller set of those repeats, about one in nine distances between the minima, and one in seven Huang–Rhys factors, moved by 10% or more. Searching 26 crossings in all coordinates changed their barriers by about 20% of their mean, and lowered 5 by over 0.1 eV. In a small cell, VASP's HSE06 repeated 172 sums of the two relaxation energies to 0.3% of their mean in the wider gaps, and to 0.5% in the narrower. In one more it ended in another electronic state, and was 55% higher. A barrier that rests on an extended curve is rough. Searching 61 defects again, with three times the random moves, found a lower state at 7 of their 183 stable charges (4%).", "definitions": "Q is the mass-weighted distance along the straight line from the higher charge's minimum (x = 0) to the lower's (x = 1). A charge's relaxation energy is its energy at the other's structure above its own minimum. Its phonon energy is from the cell's curvature along Q about that minimum, and its Huang–Rhys factor counts the phonons in its relaxation. A barrier on the curves is the least classical energy at which the two states meet, with the carrier at its band's edge. Tunnelling or a crossing off the line can make a real activation energy far lower, and a repulsive centre's field adds to it. Marcus's is (released − λ)²/4λ, for the mean relaxation energy λ, where the two are within twofold. A capture is inverted if it releases more than the final charge's relaxation energy. Light's energies are vertical ones, between the level and that band's edge. They're given where they lie in the gap and both charges keep the carrier on the defect, and don't show that it glows. A width is at half height, for a Gaussian. It takes one vibration along the line for all those in the cell, and so is narrower than they would give wherever soft and stiff ones both take part. A cross-section is for direct capture by many phonons alone, into one final structure, and is the coefficient over √(3kT/m), with the density-of-states mass. It leaves out capture through excited or hydrogen-like states, other vibrations, Auger capture and light, so a real one can be far larger. The carrier is taken to be in its band, though many oxides trap holes by themselves. A host's atom between the sites, with an empty site beside it, has sometimes just swung aside by about 1 Å, with its bonds whole. A small v is a vacancy.", "notes_with_values_in_HSE06_unless_they_name_another_method": ["In this host HSE06 traps a hole with no defect, about 0.11 eV from its band's edge. So a defect binds one only by as much as its level is deeper than that.", "Some of these results are doubtful; see the notes after them."], "band_gap_eV": {"HSE06": 5.72, "DD-r²SCAN": 6.58, "HISS": 6.58, "r²SCAN": 4.59}, "level_above_valence_band_eV": {"HSE06": 1.65, "DD-r²SCAN": 1.9, "HISS": 2.04, "r²SCAN": 0.93}, "distance_between_the_minima_u½Å": {"HSE06": 2.59, "DD-r²SCAN": 2.59, "HISS": 2.63, "r²SCAN": 2.48}, "longest_move_of_an_atom_Å": {"HSE06": 0.15, "DD-r²SCAN": 0.15, "HISS": 0.13, "r²SCAN": 0.16}, "part_of_each_relaxation_energy_from_ions_beyond_the_cell_eV": 0.28, "states": [{"charge": 2, "net_spin_μB": 0, "structure_in_HSE06": "One Al lies 0.59 Å from a 7-fold site of Hf, with 4 O at 1.82 to 1.88 Å and 1 N at 1.91 Å. One N lies between the sites, with 1 O at 1.24 Å, 1 Al at 1.91 Å and 1 Hf at 2.25 Å. Those two atoms are 1.91 Å apart.", "relaxation_energy_eV": {"HSE06": 1.32, "DD-r²SCAN": 1.38, "HISS": 1.49, "r²SCAN": 1.09}, "phonon_energy_meV": {"HSE06": 38, "DD-r²SCAN": 39, "HISS": 40, "r²SCAN": 36}, "Huang_Rhys_factor": {"HSE06": 31.0, "DD-r²SCAN": 31.0, "HISS": 33.0, "r²SCAN": 26.0}}, {"charge": 1, "net_spin_μB": 1, "structure_in_HSE06": "One Al lies 0.52 Å from a 7-fold site of Hf, with 4 O at 1.86 to 1.89 Å and 1 N at 1.88 Å. One N lies between the sites, with 1 O at 1.36 Å, 1 Al at 1.88 Å and 1 Hf at 2.14 Å. A 3-fold site of O is empty, 2.48 Å from the Al and 1.27 Å from the N. Those two atoms are 1.88 Å apart.", "relaxation_energy_eV": {"HSE06": 1.41, "DD-r²SCAN": 1.46, "HISS": 1.52, "r²SCAN": 1.31}, "phonon_energy_meV": {"HSE06": 37, "DD-r²SCAN": 37, "HISS": 38, "r²SCAN": 36}, "Huang_Rhys_factor": {"HSE06": 34.0, "DD-r²SCAN": 35.0, "HISS": 36.0, "r²SCAN": 31.0}}], "electron_capture": {"reaction": "Al_Hf–N_O(+2) + e⁻ → Al_Hf–N_O(+1)", "centre": "attractive", "energy_released_eV": {"HSE06": 4.07, "DD-r²SCAN": 4.68, "HISS": 4.54, "r²SCAN": 3.66}, "barrier_rests_on_an_extended_curve_in": "r²SCAN", "Marcus's_barrier_eV": {"HSE06": 1.35, "DD-r²SCAN": 1.87, "HISS": 1.53, "r²SCAN": 1.26}, "emitted_light_eV": {"HSE06": 2.66, "DD-r²SCAN": 3.21, "HISS": 3.02, "r²SCAN": 2.35}, "its_width_at_0_K_eV": {"HSE06": 0.61, "DD-r²SCAN": 0.62, "HISS": 0.63, "r²SCAN": 0.6}, "absorbed_light_that_frees_the_carrier_eV": {"HSE06": 5.39, "DD-r²SCAN": 6.06, "HISS": 6.03}, "doubts_on_the_cross_section": "An attractive centre often captures much faster through its hydrogen-like states.", "direct_multiphonon_cross_section_at_300_K_cm²": {"HSE06": "under 1e-24", "DD-r²SCAN": "under 1e-24", "HISS": "under 1e-24", "r²SCAN": 3.5e-24}, "in_HSE06": {"coupling_eV_per_u½Å": 0.007, "coupling_taken_at": "Al_Hf–N_O(+1)", "Sommerfeld_factor_at_300_K": 21.0}}, "hole_capture": {"reaction": "Al_Hf–N_O(+1) + h⁺ → Al_Hf–N_O(+2)", "centre": "repulsive", "energy_released_eV": {"HSE06": 1.65, "DD-r²SCAN": 1.9, "HISS": 2.04, "r²SCAN": 0.93}, "barrier_on_the_curves_eV": {"HSE06": 0.02, "DD-r²SCAN": 0.06, "HISS": 0.06, "r²SCAN": 0.01}, "Marcus's_barrier_eV": {"HSE06": 0.01, "DD-r²SCAN": 0.04, "HISS": 0.05, "r²SCAN": 0.02}, "emitted_light_eV": {"HSE06": 0.33, "DD-r²SCAN": 0.52, "HISS": 0.55}, "absorbed_light_that_frees_the_carrier_eV": {"HSE06": 3.06, "DD-r²SCAN": 3.37, "HISS": 3.56, "r²SCAN": 2.23}, "doubts_on_the_cross_section": "With the coupling at Al_Hf–N_O(+1) instead, HSE06 gives 7.2e-19 cm².", "direct_multiphonon_cross_section_at_300_K_cm²": {"HSE06": 7.7e-18, "DD-r²SCAN": 3.2e-18, "HISS": 3.3e-18, "r²SCAN": 1e-17}, "its_range_among_the_hybrids_in_decades": 0.4, "in_HSE06": {"coupling_eV_per_u½Å": 0.02, "coupling_taken_at": "Al_Hf–N_O(+2)", "Sommerfeld_factor_at_300_K": 0.0014, "coefficient_at_300_K_cm³_per_s": 5.1e-11, "cross_section_cm²": {"150 K": 9.5e-19, "450 K": 2e-17}, "its_activation_energy_near_300_K_eV": 0.07}}, "agreement_between_methods": {"the_level_lies": {"in the gap's lower half": "HSE06, DD-r²SCAN, HISS and r²SCAN"}, "the_lower_barrier_on_the_curves_is": {"the hole's": "HSE06, DD-r²SCAN, HISS and r²SCAN"}, "the_electron's_capture_is": {"inverted": "HSE06, DD-r²SCAN, HISS and r²SCAN"}, "the_hole's_capture_is": {"inverted": "HSE06, DD-r²SCAN and HISS", "not inverted": "r²SCAN"}, "range_of_λ_among_the_hybrids_as_percent_of_its_mean": 10}, "atoms_in_HSE06": {"orbital_that_takes_the_carrier": "By Löwdin's projections at x = 0.5 and one k-point, which can make like atoms differ, it has 59% on N1 (mostly p), 21% on O1 (mostly p) and 6% on O5 (mostly p), and 1% on the half of the atoms that is furthest from the defect.", "bonds_and_near_distances_that_change_most_Å_from_+2_to_+1": ["Hf4–O1 2.312 → 2.186", "O1–N1 1.240 → 1.362", "Hf1–N1 2.247 → 2.145", "Hf3–O5 2.198 → 2.107", "O11–Hf4 2.094 → 2.182", "Hf1–O1 2.127 → 2.059"], "columns": "atom | place at x = 0, in Å from the defect's middle | move to x = 1, in Å | moments at x = 0 and 1, in μB | Bader charges likewise", "nearest_atoms": ["Al1 | -1.14 0.57 -0.66 | 0.11 0.01 0.01 | 0.00 0.02 | 2.57 2.57", "N1 | 0.18 0.17 0.67 | 0.03 -0.14 -0.01 | 0.00 0.66 | -0.19 -0.60", "O1 | 0.10 0.91 1.66 | -0.03 -0.01 0.03 | 0.00 0.18 | -0.69 -0.87", "O2 | -1.99 1.46 -2.00 | 0.03 -0.01 0.00 | 0.00 0.00 | -1.50 -1.49", "O3 | -1.44 -0.97 -1.61 | 0.00 -0.01 0.01 | 0.00 0.00 | -1.52 -1.51", "O4 | -2.18 1.44 0.62 | 0.00 -0.03 -0.02 | 0.00 0.00 | -1.51 -1.51", "O5 | 0.33 1.71 -0.97 | -0.01 0.12 -0.06 | 0.00 0.03 | -1.41 -1.46", "Hf1 | 1.91 -0.15 2.06 | -0.08 0.02 -0.02 | 0.00 0.01 | 2.69 2.69", "Hf2 | 2.26 -2.43 -0.81 | -0.01 0.02 0.02 | 0.00 0.00 | 2.75 2.75", "O6 | 3.09 -1.27 0.82 | -0.01 0.02 0.01 | 0.00 0.00 | -1.42 -1.42", "O7 | 1.33 -1.48 -2.42 | -0.01 0.01 0.00 | 0.00 0.00 | -1.37 -1.37", "O8 | -1.91 -1.29 0.98 | -0.08 -0.07 0.03 | 0.00 0.02 | -1.36 -1.36", "O9 | 0.56 -1.57 2.59 | 0.00 -0.06 0.04 | 0.00 0.02 | -1.36 -1.36", "O10 | 0.41 -3.23 -0.90 | 0.00 0.00 0.00 | 0.00 0.00 | -1.36 -1.37", "Hf3 | -0.34 2.49 -2.92 | 0.01 0.01 -0.01 | 0.00 0.00 | 2.77 2.77", "Hf4 | -1.30 2.60 2.36 | 0.06 -0.07 -0.04 | 0.00 0.01 | 2.77 2.78", "O11 | -2.28 4.03 3.54 | 0.01 -0.01 -0.01 | 0.00 0.00 | -1.40 -1.40"]}, "curves_in_HSE06": {"columns": "x | Q in u½Å | the cell's energy in eV above its own minimum, of Al_Hf–N_O(+2) | of Al_Hf–N_O(+1). Brackets mark a point that the curve leaves out, as one charge's electrons are changing their state there or before it, and a dash one that wasn't obtained.", "points": ["-1.40 | -3.61 | 2.613 | (6.451)", "-1.04 | -2.70 | 1.413 | 4.877", "-0.70 | -1.81 | 0.613 | 3.345", "-0.35 | -0.92 | 0.152 | 2.096", "0.00 | 0.00 | 0.000 | 1.127", "0.25 | 0.65 | 0.071 | 0.627", "0.50 | 1.30 | 0.275 | 0.276", "0.75 | 1.94 | 0.600 | 0.068", "1.00 | 2.59 | 1.032 | 0.000", "1.36 | 3.52 | 1.805 | 0.136", "1.75 | 4.54 | 2.809 | 0.594", "2.16 | 5.60 | (3.929) | 1.394", "2.60 | 6.73 | (5.179) | 2.593"]}, "host_crystal": {"primitive_cell_Å": ["5.1136 0.0000 -0.0068", "0.0000 5.1816 0.0000", "-0.8647 0.0000 5.2237"], "supercell_matrix": [[-1, 2, -1], [1, 2, 1], [2, -1, -1]], "nearest_image_Å": 12.4, "means_over_directions_in_r²SCAN": {"optical_permittivity": 4.55, "static_permittivity": 17.6, "mean_longitudinal_optical_phonon_meV": 83}, "masses_of_one_band_and_valley_in_HSE06": {"electron": {"density_of_states": 1.6, "harmonic_mean": 1.3}, "hole": {"density_of_states": 3.1, "harmonic_mean": 2.7}}}, "notes_on_the_results": {"notes_with_values_in_HSE06_unless_they_name_another_method": ["This Al_Hf–N_O(+2) lies 1.00 eV above the lowest that was found at that charge, and so is metastable. The level between the two charges' lowest states is at 2.64 eV from the valence band's edge.", "In Al_Hf–N_O(+2), N has left its site.", "In Al_Hf–N_O(+1), N has left its site.", "Al_Hf–N_O(+1) is never the lowest charge (a negative U), by at least 0.22 eV: +2 and -2 are equal at 2.43 eV from the valence band's edge, though their lowest states and its own aren't all on one kind of site."]}, "run_times": ["HSE06 relaxation and search for lower electronic states in our DFT code, 4 runs (144 atoms): 31 to 56 s each on one H100.", "HSE06 in our DFT code: both charges' relaxations, the points of both curves, and the searches for lower electronic states (144 atoms): 317 s on one H100.", "HSE06 relaxation of the perfect supercell, and band edges in the primitive cell, in our DFT code (144 atoms): 19 s on one H200.", "HSE06 electron–phonon couplings with the band edges in our DFT code (144 atoms): 160 s on one H100.", "DD-r²SCAN in our DFT code: both charges' relaxations, the points of both curves, and the searches for lower electronic states (144 atoms): 357 s on one H100.", "DD-r²SCAN relaxation of the perfect supercell, and band edges in the primitive cell, in our DFT code (144 atoms): 17 s on one H200.", "HISS in our DFT code: both charges' relaxations, the points of both curves, and the searches for lower electronic states (144 atoms): 378 s on one H100.", "HISS relaxation of the perfect supercell, and band edges in the primitive cell, in our DFT code (144 atoms): 49 s on one H200.", "r²SCAN in our DFT code: both charges' relaxations, the points of both curves, and the searches for lower electronic states (144 atoms): 1,758 s on 32 vCPUs (AMD EPYC 9755).", "r²SCAN relaxation of the perfect supercell, and band edges in the primitive cell, in our DFT code (144 atoms): 20 s on 32 vCPUs (AMD EPYC)."]}